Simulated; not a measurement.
{"formula": "Y4ZrZn5", "space_group": "P4/mmm", "property": "magnetic ground state among collinear orders", "method": {"name": "r²SCAN", "program": "dft", "known_error": "On metals with no moment on V to Ni or in an f shell in our tests, it told rightly whether a magnet has a net moment or is an antiferromagnet in 4 of 7, gave moments to 7 of 18 that have no magnetic order, and made weak magnets' moments several times too large. Its competing phases and elements may have used any of our builds. Put on one zero, their energies agreed within 0.13 meV per atom in nine of ten, but about one magnetic run in fifty ended in another state."}, "notes": ["The moments are spins alone, and a site's is that within a sphere whose radius is about 0.4 of its atom's shortest bond.", "A label such as Y1 counts that element's sites, in the structure's order."], "caution": "Some of these results are doubtful; see the notes after them.", "values": {"magnetic_order": "antiferromagnetic", "kind_of_order_is_decided_in_this_method": true, "net_moment_μB_per_formula_unit": 0.0, "site_moments_μB": {"Y1": [0.06, -0.06], "Zr": [0.22, -0.22]}, "list_of_orders": [{"order": "spins opposed in all of the Zr–Zr pairs at 3.51 Å and half at 17.60 Å", "energy_meV_per_magnetic_atom": -13.3}, {"order": "the ground state's order (spins opposed in all of the Zr–Zr pairs at 3.51 Å and none at 17.60 Å)", "energy_meV_per_magnetic_atom": -13.3}, {"order": "spins opposed in all of the Zr–Zr pairs at 3.51 Å and all at 17.60 Å", "energy_meV_per_magnetic_atom": -12.7}, {"order": "spins opposed in half of the Zr–Zr pairs at 3.51 Å and none at 17.60 Å", "energy_meV_per_magnetic_atom": -5.2}, {"order": "parallel spins", "energy_meV_per_magnetic_atom": 0}]}, "structure": {"cell": {"a": 3.524, "c": 17.492}, "sites": [["Y", "2g", 0, 0, 0.1904], ["Y", "2g", 0, 0, 0.3966], ["Zr", "1a", 0, 0, 0], ["Zn", "1d", 0.5, 0.5, 0.5], ["Zn", "2h", 0.5, 0.5, 0.0854], ["Zn", "2h", 0.5, 0.5, 0.2935]], "relaxed_in": "r²SCAN", "starting_structure": "a calculated one from the Alexandria database"}, "ground_state": {"method": "r²SCAN", "program": "dft", "energy_above_hull_meV_per_atom": 17}, "notes_on_the_results": {"notes": ["By their coarse meshes of k-points, the list's energies can be several meV off.", "Spins are opposed in all of the Zr–Zr pairs at 3.52 Å and in none at 4.98 Å. The spins form alternating (110) layers, 2.5 Å apart. DFT often gives a metal weak moments that the real one lacks, so this one's may not be real.", "This is the lowest state found from eight collinear starts. The list's distances and energies, per Zr, are from rougher runs with fewer k-points, on the structure relaxed from parallel spins. With the two compared states relaxed and with the full k-points, this state lies 14.3 meV per Zr below parallel spins. The order that is lowest in the list has no final run to set against this one, so the pattern of the opposed spins is in doubt. The list leaves out further states, from +0.1 up."]}}